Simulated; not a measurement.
{"formula": "Nb4VW5", "space_group": "P4/mmm", "property": "orbital make-up of the electronic states", "method": {"name": "r²SCAN, with Löwdin's projections of the states", "program": "our DFT code", "known_error": "In our tests on 61 crystals, our DFT code and VASP agreed within 0.05 eV on a centre and 1 point on a share nine times in ten, but another choice of orbitals often changes a share by 10 to 60% of itself, and typically moves a centre by 0.1 eV, or by 0.3 for an early metal's d and 0.7 for a metal's p."}, "notes": ["Our DFT code projects the states on free atoms' orbitals, made orthogonal by Löwdin's method, and our own script averages over energy, so counts and shares are approximate.", "A shell's centre is the mean energy of the middle 80% of its filled states, over all its element's atoms, and its marks are the means around their 10% and 90% points. Its count includes its share of the bonds, so a formally empty shell has one too.", "Energies are from the Fermi level, and states are counted down to −17 eV. A shell may have gaps between its marks, so its centre is a mean and needn't be a level. Weight in a distant band can pull a mark far out, and the centre too.", "Densities of states are of both spins, and are converged to about 5%, except beside narrow peaks and in dips. Those at the Fermi level are averaged over about 0.1 eV, so beside a steep edge they take in its tail.", "The rest of the states lies in shells that aren't named, such as most elements' outer s, or in no orbital, as between the atoms. Most metals' empty p shells aren't projected on, so their neighbours' counts and shares take in part of that weight.", "These states are calculated without spin–orbit coupling, which would split W 5d."], "values": {"filled_shells": {"Nb 4d": {"electrons_per_atom": 4.3, "centre_eV": -2.16, "lower_mark_eV": -4.2, "upper_mark_eV": -0.5}, "V 3d": {"electrons_per_atom": 3.9, "centre_eV": -1.51, "lower_mark_eV": -3.5, "upper_mark_eV": -0.3}, "W 5d": {"electrons_per_atom": 5.0, "centre_eV": -2.03, "lower_mark_eV": -3.9, "upper_mark_eV": -0.5}}, "states_at_the_fermi_level_per_eV_per_atom": 0.66, "mean_states_per_eV_per_atom_in_ranges_from_the_fermi_level": {"−1.5 to 0 eV": 1.29, "−0.3 to 0 eV": 0.91, "0 to 0.3 eV": 0.52, "0 to 1.5 eV": 0.44}, "shares_at_the_fermi_level_percent": {"W 5d": 43, "Nb 4d": 27, "V 3d": 13, "the rest": 17}, "states_at_the_fermi_level_per_eV_per_atom_of_its_element": {"Nb 4d": 0.44, "V 3d": 0.85, "W 5d": 0.57}}, "structure": {"cell": {"a": 3.199, "c": 15.981}, "sites": [["Nb", "2g", 0, 0, 0.1953], ["Nb", "2g", 0, 0, 0.3983], ["V", "1a", 0, 0, 0], ["W", "1d", 0.5, 0.5, 0.5], ["W", "2h", 0.5, 0.5, 0.0932], ["W", "2h", 0.5, 0.5, 0.2964]], "relaxed_in": "r²SCAN", "starting_structure": "a calculated one from the Alexandria database"}, "ground_state": {"method": "r²SCAN", "program": "our DFT code", "energy_above_hull_meV_per_atom": 48, "magnetic_order": "none"}, "notes_on_the_results": {"notes": ["Within 1.5 eV of the Fermi level the density of states, per eV and atom and averaged over about 0.1 eV, is highest (1.74) at −0.70 eV. It stays above half of that from −2.38 to −0.12 eV, which reaches beyond those 1.5 eV. Within 1.5 eV of the Fermi level it is lowest (0.35) at +0.70 eV."]}, "run_times": {"this_property": ["Our DFT code, r²SCAN single point with density of states (10 atoms, 363 k-points, 2,205-point k-mesh for the density of states): 19 s on 16 vCPUs (AMD EPYC)."]}}